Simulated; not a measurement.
{"formula": "Na6SnCl8", "space_group": "Fm-3m", "property": "Bader charges", "method": {"name": "r²SCAN+rVV10, with Bader's analysis of the density", "program": "our DFT code", "known_error": "In our tests on over 100 crystals, our DFT code's and VASP's mean charges of an element differed by 0.01 e in the median, and by about 0.3 e at most, in perchlorates, where our DFT code's match a calculation with all the electrons."}, "notes": ["Sites are numbered by element in the order of the structure's list, and are given only where an element's atoms differ by 0.05 e or more.", "A Bader charge is not an oxidation state: in a salt it's usually smaller, and in an alloy it also counts how the atoms share the space.", "Our own script averages the atoms' charges, and gives any maximum of the density on a bond between two like atoms of a non-metal or metalloid to those atoms.", "The values leave out spin–orbit coupling.", "The remaining notes are on the crystal's structure and ground state.", "The gap of a halide in r²SCAN+rVV10 is typically 25 to 35% too narrow, by our tests."], "structure": {"cell": {"a": 11.228}, "sites": [["Na", "24d", 0, 0.25, 0.25], ["Sn", "4a", 0, 0, 0], ["Cl", "8c", 0.25, 0.25, 0.25], ["Cl", "24e", 0.2509, 0, 0]], "relaxed_in": "r²SCAN+rVV10", "starting_structure": "a calculated one from the Alexandria database"}, "values": {"mean_charges_e": {"Na": 0.88, "Sn": 1.28, "Cl": -0.82}, "charges_of_unlike_sites_e": {"Cl1": -0.88, "Cl2": -0.8}, "mean_basin_volumes_Å3": {"Na": 9.2, "Sn": 21.3, "Cl": 34.5}}, "ground_state": {"method": "r²SCAN+rVV10", "program": "our DFT code", "energy_above_hull_meV_per_atom": 28, "magnetic_order": "none"}, "run_times": {"this_property": ["Our DFT code, r²SCAN+rVV10 single point with Bader charges (15 atoms, 5×5×5 k-mesh): 28 s on 4 vCPUs (AMD EPYC)."]}}